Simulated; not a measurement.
{"formula": "Fe2Ni5Ir", "space_group": "Pbam", "property": "Mössbauer parameters", "of": {"nucleus": "193Ir"}, "method": {"name": "r²SCAN", "program": "dft", "known_error": "These runs use the DFT code's usual PAW data, as the ground state did."}, "notes": ["The hyperfine field rests on the calculated magnetic order, leaves out its orbital and dipolar parts, which can be as large, and isn't given as a value. It has hardly been tested at this nucleus, and may be several times off.", "Spin–orbit coupling is left out, which can move the gradients at and beside Ir. In our tests it moved some heavy elements' by next to nothing, and Bi's in Bi₂Se₃ by over half.", "The gradients are those of the magnetic state, whose order, uneven filling of the orbitals or slight distortion can give a site a gradient or an asymmetry that the structure's symmetry forbids.", "Where the asymmetry is near 1, the signs and Vzz's axis say little.", "The remaining notes are on the crystal's structure and ground state.", "r²SCAN puts the magnetic metals Cr, Fe and Co too low in energy beside many of their compounds, so one that has been made can seem unstable, most of all where that element is among its competing phases.", "r²SCAN can give a metal moments that are too large, or that the real one lacks, and can choose the wrong order."], "structure": {"cell": {"a": 5.079, "b": 10.142, "c": 3.555}, "sites": [["Fe", "4g", 0.2467, 0.1284, 0], ["Ni", "2b", 0, 0, 0.5], ["Ni", "4g", 0.2407, 0.8719, 0], ["Ni", "4h", 0.0066, 0.2484, 0.5], ["Ir", "2d", 0, 0.5, 0.5]], "relaxed_in": "r²SCAN", "starting_structure": "a calculated one from the Alexandria database"}, "values": {"sites": {"Ir": {"isomer_shift_mm_per_s": 0.73, "quadrupole_splitting_mm_per_s": 0.73, "Vzz_1e21_V_per_m2": 4.22, "asymmetry": 0.87, "Vzz_axis": "along c", "contact_hyperfine_field_T": null}}}, "ground_state": {"method": "r²SCAN", "program": "dft", "energy_above_hull_meV_per_atom": 1, "magnetic_order": "ferromagnetic"}, "notes_on_the_results": {"notes": ["The parameters are for atoms at rest. Velocities are for the γ ray of 73 keV. The splitting has the sign of eQVzz, for the ground level's tabulated quadrupole moment Q of +751 mb (Stone, IAEA, INDC(NDS)-0833, 2021).", "At Ir the calculation gives a contact hyperfine field of −115.5 T, counted as positive along the crystal's net spin moment.", "By Löwdin's projections in the DFT code, Ir's d orbitals hold 8.21 electrons, and dxy + dx²−y² − (dxz + dyz)/2 − dz² is −0.02, with z along the axis of Vzz. These counts move charge from anions to cations, so they compare only between sites with like neighbours, and to about 0.03 electron. A positive imbalance makes Vzz more positive, but uneven p orbitals, which aren't counted, often outweigh it.", "The isomer shift is against Ir metal, from the density at the nucleus by a straight line that is fitted to the measured shifts of 7 sites. So few sites make the known error itself unsure, and five of them are complex ions, which we calculated in salts of our own choice."]}, "run_times": {"this_property": ["r²SCAN single point with electric field gradients (16 atoms, 1,080 k-points, spin-polarised): 3.2 min on 16 vCPUs (Intel Xeon).", "r²SCAN single point with electric field gradients on a coarser k-mesh as a check (16 atoms, 512 k-points, spin-polarised): 2.5 min on 16 vCPUs (Intel Xeon).", "r²SCAN single point (16 atoms, 512 k-points, spin-polarised): 2.9 min on 16 vCPUs (Intel Xeon).", "Together these used 2.3 vCPU-hours."]}}